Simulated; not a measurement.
{"formula": "C8H18N4O4", "space_group": "P2_1/c", "property": "band gap", "method": {"name": "HSE06, without phonons or spin–orbit coupling, but for the values that name the coupling", "program": "dft", "known_error": "In our tests on crystals of molecules or rare-gas atoms, HSE06's gap was 2 to 4.6 eV narrower than our G₀W₀'s and 3.8 narrower than one measured band gap, though 0.3 above one edge of absorption."}, "notes": ["Coordinates of k are in the reciprocal axes of the conventional cell."], "values": {"band_gap_eV": 4.58, "gap_type": "direct", "valence_top_at": "zone-boundary point k = (0.5, 0, 0)", "conduction_bottom_at": "zone-boundary point k = (0.5, 0, 0)", "least_direct_gap_eV": 4.58, "band_gap_with_spin_orbit_eV": 4.58}, "structure": {"cell": {"a": 6.172, "b": 13.269, "c": 6.88, "beta": 109.08}, "sites": [["C", "4e", 0.0348, 0.0235, 0.1122], ["C", "4e", 0.1619, 0.5206, 0.2989], ["C", "4e", 0.2411, 0.5293, 0.7635], ["C", "4e", 0.4592, 0.2032, 0.2623], ["H", "4e", 0.1143, 0.5649, 0.158], ["H", "4e", 0.1955, 0.6068, 0.785], ["H", "4e", 0.1882, 0.0575, 0.7625], ["H", "4e", 0.2827, 0.0083, 0.4123], ["H", "4e", 0.3212, 0.5506, 0.4036], ["H", "4e", 0.3919, 0.5284, 0.7148], ["H", "4e", 0.3849, 0.2242, 0.7772], ["H", "4e", 0.3795, 0.7117, 0.2677], ["H", "4e", 0.4854, 0.1583, 0.4009], ["O", "4e", 0.0128, 0.2126, 0.537], ["O", "4e", 0.314, 0.1493, 0.0843], ["N", "4e", 0.0529, 0.7026, 0.4338], ["N", "4e", 0.099, 0.1304, 0.099]], "relaxed_in": "r²SCAN+rVV10", "starting_structure": "a measured one from the Crystallography Open Database"}, "ground_state": {"method": "r²SCAN+rVV10", "program": "dft", "energy_above_hull_meV_per_atom": 417, "band_gap_eV": 3.09, "magnetic_order": "none"}, "notes_on_the_results": {"notes": ["Spin–orbit coupling doesn't change the gap in r²SCAN on this structure, and so is taken not to change HSE06's.", "The remaining notes are on the crystal's structure and ground state.", "Its volume ends 9% smaller than in the measured structure from which it began. The calculation leaves out thermal and zero-point expansion."]}, "run_times": {"this_property": ["HSE06 single point with band energies (68 atoms, 12 k-points, bands at 7 k-points): 23 s on 16 vCPUs (AMD EPYC).", "r²SCAN single point, 2 runs (68 atoms): 9 s (18 k-points) and 20 s (90 k-points) on 16 vCPUs.", "r²SCAN single point with band energies, 3 runs (68 atoms, 18 k-points): from 14 s (bands at 20 k-points) to 43 s (bands at 55 k-points) on 16 vCPUs (Intel Xeon), summing to 84 s.", "r²SCAN+SOC single point with band energies (68 atoms, 18 k-points, with a search for the band edges over many further k-points): 18 s on 16 vCPUs (AMD EPYC).", "Together these used 41 vCPU-minutes.", "Of these, the runs added for a study of the band edges with spin–orbit coupling (methods run: r²SCAN, r²SCAN+SOC) used 35 vCPU-minutes.", "A calculation may also rest on runs that weren't added for it."]}}